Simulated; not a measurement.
{"formula": "Co2Fe3Ti(PO4)6", "space_group": "R3", "property": "effective masses", "method": {"name": "r²SCAN+U without spin–orbit coupling or phonons, as the bare bands' conductivity masses, averaged over each edge's carriers at 300 K", "program": "The DFT code and BoltzTraP2 26.3.1"}, "notes": ["A carrier's mass is the harmonic mean over directions.", "The distance to the next band is the least at one k-point, among the states within 0.1 eV of the edge.", "The masses are averaged over magnetic domains.", "A density-of-states mass is that of one band with both spins which would hold as many carriers.", "The moments are held in their order, which a real crystal may have lost at 300 K. Another order, even of nearly the same energy, can halve or double a heavy mass.", "These masses can depend strongly on the U, and with the same U two codes differed by a quarter in one of our tests. Real carriers in such a crystal may hop as small polarons, which are left out.", "Coordinates of k are in the reciprocal axes of the conventional cell.", "The remaining notes are on the crystal's structure and ground state.", "In our tests on oxides, the gap in r²SCAN with a U missed measured ones by 0.5 eV on average, and was about as often too wide as too narrow.", "r²SCAN+U can choose the wrong magnetic order, or give one to a crystal that really has none."], "caution": "Some of these results are doubtful; see the notes after them.", "structure": {"cell": {"a": 8.56, "c": 20.327}, "sites": [["Co", "3a", 0, 0, -0.0005], ["Co", "3a", 0, 0, 0.4994], ["Fe", "3a", 0, 0, 0.1424], ["Fe", "3a", 0, 0, 0.353], ["Fe", "3a", 0, 0, 0.644], ["Ti", "3a", 0, 0, 0.8547], ["P", "9b", 0.0007, 0.7044, 0.2473], ["P", "9b", 0.0375, 0.369, 0.4152], ["O", "9b", 0.0056, 0.8042, 0.3096], ["O", "9b", 0.0109, 0.1947, 0.809], ["O", "9b", 0.0072, 0.83, 0.9221], ["O", "9b", 0.0209, 0.182, 0.4278], ["O", "9b", 0.1416, 0.6779, 0.8528], ["O", "9b", 0.1434, 0.4612, 0.3538], ["O", "9b", 0.1625, 0.4849, 0.7399], ["O", "9b", 0.1707, 0.684, 0.2376]], "relaxed_in": "r²SCAN+U (U = 2.3 eV on Co, 2.5 eV on Fe and 1.4 eV on Ti)", "starting_structure": "a calculated one from the Materials Project"}, "values": {"electron_mass_mₑ": 13, "electron_masses_by_direction_mₑ": {"in the ab plane": 21, "along c": 8.0}, "electron_density_of_states_mass_mₑ": 7.8, "effective_density_of_conduction_states_at_300_K_per_cm3": 5.4e+20, "conduction_bottom_at": "Γ", "distance_to_the_next_conduction_band_of_its_spin_eV": 1.02, "distance_to_the_conduction_bottom_of_the_other_spin_eV": 2.57, "hole_mass_mₑ": 9.1, "hole_masses_by_direction_mₑ": {"in the ab plane": 7.3, "along c": 17}, "hole_density_of_states_mass_mₑ": 6.8, "effective_density_of_valence_states_at_300_K_per_cm3": 4.4e+20, "valence_top_at": "Γ", "distance_to_the_next_valence_band_of_its_spin_eV": 0.01, "distance_to_the_valence_top_of_the_other_spin_eV": 0.08}, "ground_state": {"method": "r²SCAN+U", "program": "dft", "energy_above_hull_meV_per_atom": 39, "magnetic_order": "ferrimagnetic", "kind_of_order_is_decided_in_this_method": false}, "notes_on_the_results": {"notes": ["HSE06 puts the conduction bottom at zone-boundary point k = (0.5, 0, 0.5), so the electrons' masses may differ from these.", "HSE06 puts the valence top at zone-boundary point k = (0.5, 0, 0.5), so the holes' masses may differ from these.", "The gap of these bands, 0.25 eV, is well under HSE06's, 1.43, but HSE06 can overstate the gaps of such compounds, so either may be the nearer.", "The real crystal may be a metal, without these band edges.", "The remaining notes are on the crystal's structure and ground state.", "The magnetic order is undecided, since the runs disagree on how the lowest states rank.", "Against the structure on which the magnetic orders were first compared, the lowest one's relaxation strains the crystal by up to 1.1% and shifts atoms by up to 0.09 Å."], "on_the_method": {"known_error": "We have no test on magnets or on bands as narrow as its electrons' and holes', whose masses depend strongly on the functional and the U, and whose real carriers often hop as small polarons."}}, "run_times": {"this_property": ["r²SCAN+U single point with band energies, 6 runs (36 atoms, 6×6×6 k-mesh, spin-polarised): from 2.7 min (bands at 1 k-point) to 8.0 min (bands at 320 k-points) on 16 vCPUs (AMD EPYC), summing to 34 min.", "BoltzTraP2, band interpolation and Boltzmann transport (36 atoms, 16 bands, 596 irreducible k-points): 8 s on 4 vCPUs (AMD EPYC).", "Together these used 9.0 vCPU-hours."]}}